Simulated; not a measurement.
{"formula": "LiPbMnCl6", "space_group": "P-31c", "property": "relaxed structure and formation energy", "method": {"name": "r²SCAN+U (U = 1.7 eV on Mn)", "program": "dft", "known_error": "On oxides and halides with a U in our tests, it missed measured formation enthalpies by 0.03 eV per atom and volumes by 1% on average. Its competing phases and elements may have used any of our builds. Put on one zero, their energies agreed within 0.13 meV per atom in nine of ten, but about one magnetic run in fifty ended in another state."}, "notes": ["A learned potential took the relaxation's first steps, and DFT finished it. No distortion of lower symmetry was looked for, except any that an order of spins or orbitals brings, so the crystal may be unstable against one.", "The values with spin–orbit coupling rest on a further run, with no atom moved and the spins started along c. All the others leave it out. In our tests on four compounds of Pb, formation energies lay 0.12 eV per atom below measured enthalpies on average without the coupling, and 0.03 below with it.", "The hull is built from a list of measured and predicted phases of these elements, in the same method. Most of those were relaxed by a learned potential and then loosely by DFT, which in a few left the potential's cell as it was.", "The energies of the metals with a U, and of O₂, F₂ and Cl₂, each have a shift that is fitted to measured formation enthalpies.", "The states at the Fermi level are averaged over about 0.1 eV.", "The formation energy is relative to bcc Li, fcc Pb, Mn's fitted energy and Cl₂'s fitted energy.", "Our list of phases has no other structure of this formula, so none was compared.", "r²SCAN+U can choose the wrong magnetic order, or give one to a crystal that really has none."], "caution": "Some of these results are doubtful; see the notes after them.", "values": {"formation_energy_eV_per_atom": -1.439, "energy_above_hull_meV_per_atom": 43, "band_gap_eV": 0.0, "states_at_fermi_level_per_eV_per_atom": 0.38, "unenhanced_sommerfeld_coefficient_mJ_per_K2_per_mol_of_atoms": 0.9, "density_g_per_cm3": 3.65, "volume_Å3_per_atom": 24.34, "magnetic_order": "ferromagnetic", "kind_of_order_is_decided_in_this_method": true, "net_moment_μB_per_formula_unit": 4.0, "formation_energy_with_spin_orbit_eV_per_atom": -1.404, "band_gap_with_spin_orbit_eV": 0.0, "states_at_fermi_level_with_spin_orbit_per_eV_per_atom": 0.37, "dimensions_of_bonding": 3, "is_polar": false, "nearest_neighbours_Å": {"Mn–Cl": 2.43, "Li–Cl": 2.54, "Pb–Cl": 2.86}, "neighbours": {"Li": "6 Cl at 2.54 Å [LiCl₆ octahedron, angles 81 to 94°]", "Pb": "6 Cl at 2.86 Å [PbCl₆ octahedron]", "Mn": "6 Cl at 2.43 Å [MnCl₆ octahedron, angles 86 to 94°]", "Cl": "1 Mn at 2.43 Å, 1 Li at 2.54 Å and 1 Pb at 2.86 Å"}, "shortest_distances_of_other_pairs_Å": {"Li–Mn": 3.71}, "lowest_mixture_of_other_formulas": [{"formula": "LiMnCl4", "space_group": "P-1", "share_of_atoms": 0.667, "formation_energy_eV_per_atom": -1.53, "structure_is_from": "Alexandria"}, {"formula": "PbCl2", "space_group": "Pnma", "share_of_atoms": 0.333, "formation_energy_eV_per_atom": -1.383, "structure_is_from": "the Materials Project"}], "energy_above_that_mixture_meV_per_atom": 43}, "structure": {"cell": {"a": 6.433, "c": 12.224}, "sites": [["Li", "2c", "1/3", "2/3", 0.25], ["Pb", "2b", 0, 0, 0], ["Mn", "2d", "2/3", "1/3", 0.25], ["Cl", "12i", 0.0137, 0.3682, 0.6361]], "relaxed_in": "r²SCAN+U (U = 1.7 eV on Mn)", "before_relaxation": {"source": "a calculated one from the Alexandria database", "space_group": "P-31c", "cell": {"a": 6.474, "c": 12.351}, "sites": [["Li", "2c", "1/3", "2/3", 0.25], ["Pb", "2b", 0, 0, 0], ["Mn", "2d", "2/3", "1/3", 0.25], ["Cl", "12i", 0.0196, 0.3742, 0.6385]]}}, "notes_on_the_results": {"notes": ["Through its 6 Cl, Li shares edges with 3 Mn, and corners with 6 Pb. Through its 6 Cl, Pb shares corners with 6 Li and 6 Mn. Through its 6 Cl, Mn shares edges with 3 Li, and corners with 6 Pb.", "The Mn ions lie on a symmetry axis and, by a rough count from the net moment, may have their d level partly filled. Uniform strains that split it led to no clearly lower state, but no run started from a Jahn–Teller distortion that alternates from ion to ion. So r²SCAN+U could have missed a gap that needs such a distortion, or an order of the orbitals or charges.", "Occupations of the d shells' natural orbitals, out of 1 for each spin, with U = 1.7 eV on Mn: Mn, majority 1.00 × 3, 0.87 × 2 and minority 0.15 × 2, 0.04 × 3.", "The electrons with a U may settle in several states, and this is the lowest that a search found in this cell.", "The crystal comes out as a metal with its U, which suits insulators: a U favours moments, and an order of charges or orbitals that would open a gap can be missed."]}, "run_times": {"relaxation_and_ground_state": ["The learned potential PET-OMat, first guess at the structure, which DFT may not use (18 atoms): 6 s on 4 vCPUs (AMD EPYC).", "r²SCAN+U single point, 17 runs (18 atoms, spin-polarised): from 9 s (18 k-points, light settings) to 46 s (32 k-points) on 4 vCPUs (Intel Xeon), summing to 7.0 min.", "r²SCAN+U single point, 8 runs (spin-polarised): from 11 s (36 atoms, 50 k-points, light settings) to 46 s (36 atoms, 48 k-points, light settings) on 16 vCPUs (Intel Xeon), summing to 2.9 min.", "r²SCAN+U search for the lowest filling of the orbitals, 2 runs (18 atoms, 12 k-points, spin-polarised, light settings): 17 to 18 s each on 4 vCPUs (Intel Xeon).", "r²SCAN+U relaxation (18 atoms, 108 k-points, spin-polarised, 5 steps): 29 s on 16 vCPUs (Intel Xeon).", "r²SCAN+U single point with band energies, 2 runs (18 atoms, 256 k-points, spin-polarised): 19 s (bands at 9 k-points) and 35 s (bands at 72 k-points) on 16 vCPUs (Intel Xeon).", "r²SCAN+U single point with density of states (18 atoms, 48 k-points, 384-point k-mesh for the density of states, spin-polarised): 33 s on 16 vCPUs (Intel Xeon).", "r²SCAN+U+SOC single point with density of states (18 atoms, 48 k-points, 384-point k-mesh for the density of states): 3.9 min on 16 vCPUs (Intel Xeon).", "Together these used 2.9 vCPU-hours."]}}